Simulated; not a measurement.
{"formula": "HfMnAu4", "space_group": "P4/mmm", "property": "magnetocrystalline anisotropy and orbital moments", "method": {"name": "r²SCAN with spin–orbit coupling, in the projected form, by second variation, summed by tetrahedra", "program": "dft", "known_error": "On 20 ferromagnetic metals in our tests, given their measured structures and orders, it had the measured easy direction for 16 and the anisotropy constant within a factor of two for 10, but another order can reverse its sign. r²SCAN has no unique form for spins that can tilt. On 60 random magnets with small cells, in the DFT code but with smearing, older PAW data and coarser k-meshes, the spin–orbit part in its multicollinear form, which we trust less, differed from the projected form's by a median of 21%, and had the other sign for 6. In the projected form, second variation came within 10% of self-consistent runs for 56 of the 58 of those that had both."}, "notes": ["The anisotropy field is 2K/M, the magnetic hardness is √(K/μ₀M²), and the bound on the energy product is for a coercivity as large as that field.", "With so heavy an element, second variation can be a third off a self-consistent result.", "The anisotropy is for 0 K, and includes the dipolar energy. We haven't tested the orbital moments against measurements.", "An element's sites are numbered as they come in the structure.", "The remaining notes are on the crystal's structure and ground state.", "r²SCAN can give a metal moments that are too large, or that the real one lacks, and can choose the wrong order."], "structure": {"cell": {"a": 3.488, "c": 8.725}, "sites": [["Hf", "1a", 0, 0, 0], ["Mn", "1d", 0.5, 0.5, 0.5], ["Au", "2g", 0, 0, 0.3399], ["Au", "2h", 0.5, 0.5, 0.1682]], "relaxed_in": "r²SCAN", "starting_structure": "a calculated one from the Open Quantum Materials Database"}, "values": {"anisotropy_constant_MJ_per_m3": 0.42, "anisotropy_energy_meV_per_magnetic_atom": 0.28, "easy_axis": "c", "direction_is_clear_of_the_k_point_error": true, "anisotropy_field_T": 2.3, "magnetic_hardness_parameter": 1.57, "bound_on_the_energy_product_kJ_per_m3": 43, "spin_magnetisation_T": 0.46, "orbital_moments_μB": {"spins along c": {"Hf": 0.003, "Mn": 0.008, "Au1": 0.014}, "spins along a": {"Hf": -0.017, "Mn": 0.006, "Au1": 0.018}}}, "ground_state": {"method": "r²SCAN", "program": "dft", "energy_above_hull_meV_per_atom": 24, "magnetic_order": "ferromagnetic"}, "notes_on_the_results": {"notes": ["Spin–orbit coupling is added to the collinear state by second variation. In r²SCAN the spin moments within atomic spheres are Hf −0.05, Mn 4.26, Au1 0.03 μB.", "The easy axis is c. Spins at right angles to it, along a, cost 0.279 meV per magnetic atom more, so K = 0.42 MJ/m³, to within about 0.06 from the k-points and how they are summed.", "In meV per magnetic atom, the energy along a less that along c is made of +0.340 from spin–orbit coupling in second variation with smearing, +0.037 from removing the smearing and −0.098 from the dipolar fields between the atoms (without a sample's shape). Half the change in each element's spin–orbit energy is Hf −0.636, Mn +0.276, Au +0.759. That splits what two elements cause together equally between them, and would add up to the first part if second order were exact.", "Orbital moments are means over a site's atoms, projected on orthogonalised (Löwdin) atomic orbitals, in second variation, and positive where parallel to the atom's spin.", "The dipolar part is summed over the spin density of the run without spin–orbit coupling. It leaves out each atom's field on itself, taking an atom to be all the points that lie nearest to it.", "In its projected form, r²SCAN sees the spin density only along the direction that is being tested, so a tilt of the spins away from that direction has no exchange field.", "The finest k-mesh has 3,456 points. The directions' energies are summed on it by tetrahedra, which have no smearing but converge more slowly with the k-mesh. The density, the spin and orbital moments and the elements' shares have a Gaussian smearing of 0.1 eV. The PAW data and the cutoff, of 528 eV, are the defaults of the DFT code.", "The remaining notes are on the crystal's structure and ground state.", "The crystal lies 24 meV per atom above another structure of this formula, one built by analogy with a form of LiHfAu₄, in space group C2/m."]}, "run_times": {"this_property": ["r²SCAN single point (6 atoms, 432 k-points, spin-polarised): 24 s on 4 vCPUs (Intel Xeon).", "NumPy and SciPy, dipolar sum over the spin density: 4 s on 4 vCPUs (Intel Xeon).", "r²SCAN single point with force-theorem magnetic anisotropy, continued from the converged state (6 atoms, 432 k-points, 3,456-point k-mesh for the non-self-consistent bands, spin-polarised): 3.3 min on 4 vCPUs (Intel Xeon).", "Together these used 15 vCPU-minutes."]}}